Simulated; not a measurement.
{"fragment": "CH2", "formula": "CH2", "face": "TaSi₂(10-12)", "about": "Part of a network of reactions for the thermal atomic layer deposition of TaSi2 on itself. The slab was cut from the crystal at rev-vdW-DF2's lattice (a = 4.800, c = 6.586 Å), and is 7.6 Å thick, with its lowest 52% of atoms held and Si outermost. In rev-vdW-DF2 it had the lowest surface energy of 24 endings of 6 low-index faces that aren't polar, each in its smallest cell, at chemical potentials midway between those of the film's equilibria with its two neighbouring solids. In rev-vdW-DF2's tests of this slab with Cl, CO and an adatom, a finer k-mesh than the energies' moved an energy of adsorption by up to 0.009 eV (0.6%), a wider cell (where the site was the same) by 0.01 eV (0.7%), and more held layers by 0.06 eV (3.8%), where the percentages are of those energies' mean size.", "method": "Plane-wave PAW DFT. rev-vdW-DF2 made the structures and vibrations, from starts that learned potentials proposed, and r²SCAN+rVV10, optB88-vdW and RPBE are single points on those structures. optB88-vdW is close kin to rev-vdW-DF2, so their agreement shows little, and RPBE has no dispersion, so it binds large fragments too weakly. A star marks what is adsorbed. Each fragment is alone in its cell on a clean face, where a film that grows is crowded and rough. Energies are electronic, with no zero-point energy unless they say so. The slab is Ta27Si60, with its lowest 45 atoms held, in a cell of 1.53 nm² by 22.5 Å, with a dipole correction. Its k-mesh is 2×2 shifted for structures and 3×3 shifted for energies, which are extrapolated from a Gaussian smearing of 0.2 eV. Each energy had a search for lower electronic states. rev-vdW-DF2's also tested for a magnet, and the other methods have spin only where it found one. Free molecules and solids were relaxed in rev-vdW-DF2 too, in cells and meshes of their own, and each method has one cutoff for them and the slab. Atoms count as bonded within 1.22 times the sum of their covalent radii plus 0.1 Å, and hollows of different stacking aren't told apart. Wavenumbers are with the slab held still, so by the reduced mass the stretch of a bond to one of its atoms is too low, by up to about half where that atom is much the lighter.", "search": "The learned potential PET-MAD relaxed 32 starts, which were made by docking it at random sites. It then tried 16 changes to the lowest. Another learned potential relaxed 96 more starts. DFT relaxed 4 of the proposed structures.", "known_errors": ["Against 9 binding energies of H, O and small molecules on Ru, Rh and Ir, derived from measurements, the mean absolute error was 0.33 eV (29% of the mean size) in rev-vdW-DF2, 0.49 (43%) in r²SCAN+rVV10, 0.33 (29%) in optB88-vdW and 0.29 (25%) in RPBE. In rev-vdW-DF2, all of them were too strong. RPBE's error is mostly that of NH₃ and two alkanes, which it binds too weakly or not at all. In rev-vdW-DF2, 7 differences between them of over 0.2 eV (0.61 on average) were 25% off, and 100% had the right sign. So rev-vdW-DF2 missed our pass mark (0.2 eV and 25%, with differences under 50% off and 85% right in sign). Trends between faces are barely tested. No measured case had a halogen, a precursor or a large ligand, or was on Mo or a compound.", "A random 75 early fragments were searched again, about three times as hard and from another seed. In rev-vdW-DF2 that found a state over 0.1 eV lower (3% of a mean formation energy) in 6 of them, by at most 0.8 eV. The larger ones among them had had about 50 to 65 starts on PET-MAD, where later ones have 112."], "formation_energy_eV": {"reaction": "CH4(g) → CH2* + H2(g)", "rev-vdW-DF2": 0.53, "r²SCAN+rVV10": 0.56, "optB88-vdW": 0.51, "RPBE": 1.04, "range": "0.53 eV, 80% of their mean size (0.05 eV without RPBE)", "signs": "agree"}, "in_rev-vdW-DF2": {"bonded": "C to 1 Si and 2 Ta; H to 1 Ta", "bonds_to_the_slab_Å": {"C1–Si(s)": [1.91], "C1–Ta(s)": [2.37, 2.38], "H2–Ta(s)": [2.15]}, "own_bonds_Å": {"C1–H2": 1.14, "C1–H3": 1.1}, "bader_charge_e": -1.13, "bader_charges_e": {"C1": -1.18, "H2": 0.0, "H3": 0.05}, "work_function_eV": {"clean": 4.94, "with_it": 4.8}, "d_band_centre_of_the_bonded_atoms_when_clean_eV": 0.59, "largest_move_of_a_slab_atom_Å": 0.92, "wavenumbers_cm-1": "267 373 487 503 758 884 1293 2601 3003", "poses_and_their_eV_above_it_on_the_structures_mesh": [["C to 1 Si and 2 Ta; H to 1 Ta", 0.0], ["C to 1 Si and 1 Ta", 0.03], ["C to 2 Si and 1 Ta; H to 1 Ta", 0.06], ["C to 1 Si and 1 Ta", 0.1]], "structure_Å": "C1 0.00 0.00 0.23; H2 0.87 -0.65 0.57; H3 -0.17 0.68 1.08; Ta(s) -1.10 1.10 -1.57; Ta(s) 1.89 0.00 -1.21; Si(s) -1.37 -1.29 -0.11"}, "notes_on_the_results": {"doubts": ["It moves an atom of the slab by 0.92 Å, so it doesn't simply lie on the face as that was cut."]}, "run_times": ["a search for a fragment's poses with the learned potential PET-MAD (90 atoms): 144 s on 16 vCPUs (AMD EPYC).", "relaxations with a learned potential, and not DFT (90 atoms): 10 s on one shared H100.", "rev-vdW-DF2 relaxation of a slab, 5 runs (87 to 90 atoms): 36 to 273 s each on 16 vCPUs (AMD EPYC, Intel Xeon).", "rev-vdW-DF2 single point on a slab, with a search for lower electronic states, 4 runs (87 to 90 atoms): 24 to 1,182 s each on 16 vCPUs (AMD EPYC, Intel Xeon).", "r²SCAN+rVV10 single point on a slab, with a search for lower electronic states, 2 runs (87 to 90 atoms): 109 to 212 s each on 16 vCPUs (AMD EPYC).", "optB88-vdW single point on a slab, with a search for lower electronic states, 2 runs (87 to 90 atoms): 45 to 74 s each on 16 vCPUs (AMD EPYC).", "RPBE single point on a slab, with a search for lower electronic states, 2 runs (87 to 90 atoms): 39 to 165 s each on 16 vCPUs (AMD EPYC, Intel Xeon).", "rev-vdW-DF2 force constants of an adsorbate by finite differences in the DFT code (90 atoms): 289 s on 16 vCPUs (AMD EPYC)."]}